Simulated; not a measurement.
{"formula": "ErPd2Sn", "space_group": "Fm-3m", "property": "orbital make-up of the electronic states", "method": {"name": "r²SCAN, with Löwdin's projections of the states", "program": "our DFT code", "known_error": "In our tests on 61 crystals, our DFT code and VASP agreed within 0.05 eV on a centre and 1 point on a share nine times in ten, but another choice of orbitals often changes a share by 10 to 60% of itself, and typically moves a centre by 0.1 eV, or by 0.3 for an early metal's d and 0.7 for a metal's p."}, "notes": ["Our DFT code projects the states on free atoms' orbitals, made orthogonal by Löwdin's method, and our own script averages over energy, so counts and shares are approximate.", "A shell's centre is the mean energy of the middle 80% of its filled states, over all its element's atoms, and its marks are the means around their 10% and 90% points. Its count includes its share of the bonds, so a formally empty shell has one too.", "Energies are from the Fermi level, and states are counted down to −12 eV, or −17 for Er 5d, Sn 5s and Sn 5p. A shell may have gaps between its marks, so its centre is a mean and needn't be a level. Weight in a distant band can pull a mark far out, and the centre too.", "Densities of states are of both spins, and are converged to about 5%, except beside narrow peaks and in dips. Those at the Fermi level are averaged over about 0.1 eV, so beside a steep edge they take in its tail.", "The rest of the states lies in shells that aren't named, such as most elements' outer s, or in no orbital, as between the atoms. Most metals' empty p shells aren't projected on, so their neighbours' counts and shares take in part of that weight.", "The d shell of Er is wide enough to take in part of the neighbours' states, so its weight in the filled states and at the Fermi level can be too high.", "These states are calculated without spin–orbit coupling, which would split Sn 5p.", "The remaining notes are on the crystal's structure and ground state.", "Er is calculated as trivalent, with its 4f electrons held in the core, so their moment and levels are left out. Its PAW file is pslibrary's, regenerated with an added f projector that was set by agreement with VASP.", "The ground state's values with spin–orbit coupling are our DFT code's without it, plus the changes that VASP finds in r²SCAN, since our DFT code can't add it with our PAW files that hold 4f electrons in the core."], "values": {"filled_shells": {"Er 5d": {"electrons_per_atom": 2.1, "centre_eV": -3.02, "lower_mark_eV": -6.6, "upper_mark_eV": -0.4}, "Pd 4d": {"electrons_per_atom": 9.3, "centre_eV": -3.33, "lower_mark_eV": -4.6, "upper_mark_eV": -1.9}, "Sn 5s": {"electrons_per_atom": 1.3, "centre_eV": -8.0, "lower_mark_eV": -9.1, "upper_mark_eV": -2.5}, "Sn 5p": {"electrons_per_atom": 2.9, "centre_eV": -3.18, "lower_mark_eV": -5.3, "upper_mark_eV": -0.5}}, "states_at_the_fermi_level_per_eV_per_atom": 0.43, "mean_states_per_eV_per_atom_in_ranges_from_the_fermi_level": {"−1.5 to 0 eV": 0.54, "−0.3 to 0 eV": 0.44, "0 to 0.3 eV": 0.43, "0 to 1.5 eV": 0.3}, "shares_at_the_fermi_level_percent": {"Pd 4d": 31, "Sn 5p": 31, "Er 5d": 29, "Sn 5s": 2, "the rest": 8}, "states_at_the_fermi_level_per_eV_per_atom_of_its_element": {"Er 5d": 0.5, "Pd 4d": 0.27, "Sn 5s": 0.032, "Sn 5p": 0.53}}, "structure": {"cell": {"a": 6.699}, "sites": [["Er", "4a", 0, 0, 0], ["Pd", "8c", 0.25, 0.25, 0.25], ["Sn", "4b", 0.5, 0.5, 0.5]], "relaxed_in": "r²SCAN", "starting_structure": "a measured one from the Crystallography Open Database"}, "ground_state": {"method": "r²SCAN", "program": "our DFT code", "energy_above_hull_meV_per_atom": 0, "magnetic_order_without_4f_moments": "none"}, "notes_on_the_results": {"notes": ["Within 1.5 eV of the Fermi level the density of states, per eV and atom and averaged over about 0.1 eV, is highest (1.02) at −1.15 eV. It stays above half of that from −1.28 to −0.53 eV. Within 1.5 eV of the Fermi level it is lowest (0.15) at −1.45 eV."]}, "run_times": {"this_property": ["Our DFT code, r²SCAN single point with density of states (4 atoms, 9×9×9 k-mesh, 17×17×17 k-mesh for the density of states): 10 s on 4 vCPUs (AMD EPYC)."]}}